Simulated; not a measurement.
{"formula": "FeBr2", "space_group": "P-3m1", "property": "relaxed structure and ground state", "method": {"name": "r²SCAN+rVV10", "program": "dft", "in_general": "The crystal is relaxed with density functional theory in a plane-wave PAW code, using r²SCAN+rVV10, with spin. That is r²SCAN, a meta-GGA functional, with the nonlocal rVV10 term for dispersion forces. DFT starts from a learned potential's guess (PET-MAD or PET-OMat) where that lies near the starting structure, and from the starting structure too where the guess goes far. A few collinear magnetic orders are tried wherever a moment survives, and the relaxation keeps the starting symmetry unless such an order lowers it. All this is at 0 K, for perfectly ordered crystals, without zero-point energy, spin–orbit coupling or a Hubbard U."}, "caution": "Some of these results are doubtful; see the notes after them.", "values": {"volume_Å3_per_atom": 24.93, "density_g_per_cm3": 4.79, "formation_energy_eV_per_atom": -0.7, "cohesive_energy_eV_per_atom": 3.33, "band_gap_eV": 0.79, "least_direct_gap_eV": 0.79, "magnetic_order": "antiferromagnetic", "net_spin_moment_μB_per_formula_unit": 0.0, "largest_atomic_spin_moment_μB": 3.54}, "structure": {"cell": {"a": 3.735, "c": 6.191}, "sites": [["Fe", "1a", 0, 0, 0], ["Br", "2d", "1/3", "2/3", 0.2392]], "relaxed_in": "r²SCAN+rVV10", "starting_structure": "a measured one from the Crystallography Open Database", "before_relaxation": {"space_group": "P-3m1", "cell": {"a": 3.776, "c": 6.227}, "sites": [["Fe", "1a", 0, 0, 0], ["Br", "2d", "1/3", "2/3", 0.2381]]}}, "measured": ["Measured at an unlisted temperature: a = 3.776 Å and c = 6.227 Å (Zeitschrift für Kristallographie - New Crystal Structures 216, 510, 2001; COD 8101148). The relaxed volume is 2.7% smaller. In the measured cell, the relaxed fractional coordinates put every atom within 0.01 Å of its measured place."], "notes_on_the_results": {"notes": ["Relaxed FeBr₂: space group P-3m1, 3 atoms in the primitive cell, 24.93 Å³ per atom, 4.79 g/cm³", "Neighbours: Fe has 6 Br at 2.62 Å [FeBr₆ octahedron]. Br has 3 Fe at 2.62 Å. The shortest Fe–Fe distance is 3.74 Å.", "The strongest bonds, judged by their lengths, form layers, and the shortest contact between those is Br–Br at 3.88 Å.", "DFT ends in this structure both from the starting structure and from a learned potential's guess.", "Formation energy: −0.700 eV per atom, from ferromagnetic bcc Fe (space group Im-3m) and solid Br₂ (space group Cmce).", "Magnetism: undecided, since the states that were compared may fill their orbitals differently. The results here are for the one that ends lowest, which is antiferromagnetic, with no net moment. Spins are opposed in 2/3 of the Fe–Fe pairs at 3.74 Å. The moments within atomic spheres, whose radii are about 0.4 of each atom's shortest bond and so grow with it, are Fe ±3.54, Br ±0.03 μB.", "This is the lowest state found from 11 collinear starts. On the structure relaxed from parallel spins, rougher runs with fewer k-points give the states these energies in meV per Fe, by the share of Fe–Fe pairs that are opposed: this order (2/3 at 3.70 Å, all at 6.21 Å and 1/3 at 6.41 Å), −103; 2/3 at 3.70 Å, none at 6.21 Å and 1/3 at 6.41 Å, −103; 2/3 at 3.70 Å, none at 6.21 Å and 2/3 at 6.41 Å, −86; 2/3 at 3.70 Å, all at 6.21 Å and 2/3 at 6.41 Å, −86; parallel, 0. With each relaxed and with the full k-points, this state lies 108 meV per Fe below parallel spins. The list leaves out further states, from −3.5 up. In the list, the state at 0 is a metal.", "The starting symmetry leaves electrons in a partly filled degenerate level, which this order's lower symmetry splits. Parallel spins weren't found with it split alike, so the difference between the two isn't a coupling of spins alone, and isn't counted as one.", "This order strains the crystal by up to 1.0% and shifts atoms by up to 0.01 Å, which is averaged out in the structure above. Before that averaging, Fe has 6 Br (2 at 2.60, 2 at 2.61 and 2 at 2.64 Å).", "Band gap (r²SCAN+rVV10): 0.79 eV, direct. That is in the zone of the magnetic cell, which is 4 times as large as the crystal's primitive cell and folds its bands."]}, "run_times": {"this_calculation": ["r²SCAN+rVV10 single point, 13 runs: from 2 s (3 atoms, 288 k-points, light settings) to 38 s (6 atoms, 96 k-points, spin-polarised, light settings) on 4 vCPUs, summing to 3.2 min.", "r²SCAN+rVV10 single point, 3 runs (12 atoms, 72 k-points, spin-polarised, light settings): 6 to 29 s each on 16 vCPUs, summing to 42 s.", "r²SCAN+rVV10 relaxation, 7 runs (spin-polarised): from 21 s (6 atoms, 432 k-points, 2 steps) to 2.1 min (12 atoms, 72 k-points, 12 steps) on 16 vCPUs, summing to 5.8 min.", "r²SCAN+rVV10 relaxation (3 atoms, 240 k-points, spin-polarised, 3 steps): 41 s on 4 vCPUs (Intel Xeon).", "r²SCAN+rVV10 single point with band energies, 2 runs (12 atoms, 216 k-points, spin-polarised): 27 s (bands at 5 k-points) and 88 s (bands at 121 k-points) on 16 vCPUs.", "Together these used 2.5 vCPU-hours."]}}